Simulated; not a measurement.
{"formula": "HfNbSi2As2", "space_group": "P4mm", "property": "electric field gradients and quadrupole couplings", "method": {"name": "r²SCAN", "program": "dft", "known_error": "In our tests on 74 crystals, 83 quadrupole couplings of various elements lay typically 10% from the measured ones, and within 25% four times in five, though small ones can be far off."}, "notes": ["The gradients are for atoms at rest. Vzz is the tensor's principal value of largest size. A coupling is the size of eQVzz/h, for the isotope's tabulated quadrupole moment Q (Stone, IAEA, INDC(NDS)-0833, 2021). A site's number counts its element's sites in the structure's order.", "Spin–orbit coupling is left out, which can move the gradients at and beside Hf. In our tests it moved some heavy elements' by next to nothing, and Bi's in Bi₂Se₃ by over half."], "caution": "Some of these results are doubtful; see the notes after them.", "structure": {"cell": {"a": 3.541, "c": 8.085}, "sites": [["Hf", "1a", 0, 0, 0], ["Nb", "1b", 0.5, 0.5, 0.4819], ["Si", "2c", 0.5, 0, 0.7332], ["As", "1a", 0, 0, 0.3537], ["As", "1b", 0.5, 0.5, 0.1312]], "relaxed_in": "r²SCAN", "starting_structure": "a calculated one from the Open Quantum Materials Database"}, "values": {"sites": {"Hf": {"Vzz_1e21_V_per_m2": -0.84, "asymmetry": 0.0, "isotope": "177Hf", "quadrupole_coupling_size_MHz": 68.7, "highest_NQR_line_MHz": 14.7}, "Nb": {"Vzz_1e21_V_per_m2": -4.07, "asymmetry": 0.0, "isotope": "93Nb", "quadrupole_coupling_size_MHz": 31.5, "highest_NQR_line_MHz": 5.25}, "Si": {"Vzz_1e21_V_per_m2": -4.8, "asymmetry": 0.03}, "As1": {"Vzz_1e21_V_per_m2": -2.69, "asymmetry": 0.0, "Vzz_axis": "along c (towards a neighbouring Hf)", "isotope": "75As", "quadrupole_coupling_size_MHz": 20.2, "highest_NQR_line_MHz": 10.1}, "As2": {"Vzz_1e21_V_per_m2": 8.52, "asymmetry": 0.0, "Vzz_axis": "along c (towards a neighbouring Nb)", "isotope": "75As", "quadrupole_coupling_size_MHz": 64.1, "highest_NQR_line_MHz": 32.0}}}, "ground_state": {"method": "r²SCAN", "program": "dft", "energy_above_hull_meV_per_atom": 11, "magnetic_order": "none"}, "notes_on_the_results": {"notes": ["By Löwdin's projections, As1's p orbital along the axis of Vzz holds 1.19 electrons, and the two across it 1.15 each on average; As2's p orbital along the axis of Vzz holds 1.15 electrons, and the two across it 1.22 each on average. These counts move charge from anions to cations, so they compare only between sites with like neighbours, and to about 0.03 electron. In our tests an imbalance of under 0.2 electron followed the gradient poorly.", "At Hf, Nb and Si, a coarser mesh of k-points may change the gradient by up to a quarter, or by 0.04 × 10²¹ V/m² where it is small."]}, "run_times": {"this_property": ["r²SCAN single point with electric field gradients (6 atoms, 3,584 k-points): 15 s on 16 vCPUs (AMD EPYC).", "r²SCAN single point with electric field gradients (6 atoms, 1,800 k-points): 36 s on 4 vCPUs (AMD EPYC).", "r²SCAN single point (6 atoms, 864 k-points): 20 s on 4 vCPUs (AMD EPYC).", "Together these used 7.7 vCPU-minutes."]}}